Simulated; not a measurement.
{"formula": "Mn23C6", "space_group": "Fm-3m", "property": "Bader charges", "method": {"name": "r²SCAN, with Bader's analysis of the density", "program": "our DFT code", "known_error": "In our tests on over 100 crystals, our DFT code's and VASP's mean charges of an element differed by 0.01 e in the median, and by about 0.3 e at most, in perchlorates, where our DFT code's match a calculation with all the electrons."}, "notes": ["Sites are numbered by element in the order of the structure's list, and are given only where an element's atoms differ by 0.05 e or more.", "A range is over the atoms of one site, which the magnetic order or its distortion makes unlike.", "A Bader charge is not an oxidation state: in a salt it's usually smaller, and in an alloy it also counts how the atoms share the space.", "Our own script averages the atoms' charges, and gives any maximum of the density on a bond between two like atoms of a non-metal or metalloid to those atoms.", "Electrons between the atoms, as in an electride, count as an atom's unless the density has a maximum there.", "The remaining notes are on the crystal's structure and ground state.", "A non-collinear magnetic order, of which none was calculated, may be lower.", "r²SCAN can give a metal moments that are too large, or that the real one lacks, and can choose the wrong order.", "r²SCAN's large moments on Mn made several metals' volumes over 5% too large in our tests."], "caution": "The crystal's structure or ground state is in some doubt; see the notes after the results.", "values": {"mean_charges_e": {"Mn": 0.38, "C": -1.47}, "charges_of_unlike_sites_e": {"Mn1": 0.32, "Mn2": 0.4, "Mn3": 0.47, "Mn4": {"from": 0.23, "to": 0.43}}, "mean_basin_volumes_Å3": {"Mn": 10.7, "C": 9.4}}, "structure": {"cell": {"a": 10.651}, "sites": [["Mn", "4a", 0, 0, 0], ["Mn", "8c", 0.25, 0.25, 0.25], ["Mn", "32f", 0.384, 0.384, 0.384], ["Mn", "48h", 0, 0.1687, 0.1687], ["C", "24e", 0.2832, 0, 0]], "relaxed_in": "r²SCAN", "starting_structure": "a measured one from the Crystallography Open Database"}, "ground_state": {"method": "r²SCAN", "program": "our DFT code", "energy_above_hull_meV_per_atom": 94, "magnetic_order": "ferrimagnetic", "kind_of_order_is_decided_in_this_method": false}, "notes_on_the_results": {"notes": ["The remaining notes are on the crystal's structure and ground state.", "The magnetic order is undecided, since the lowest states are too close to rank with confidence.", "In its magnetic order, a distortion strains the crystal by up to 0.4% and shifts atoms by up to 0.10 Å, which is averaged out in the structure that is given."]}, "run_times": {"this_property": ["Our DFT code, r²SCAN single point with Bader charges (29 atoms, 7×7×7 k-mesh, spin-polarised): 2.8 min on 16 vCPUs (AMD EPYC)."]}}